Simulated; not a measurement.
{"formula": "CaSi2B2O8", "space_group": "Pnma", "property": "relaxed structure and ground state", "method": {"name": "PBEsol", "program": "dft", "in_general": "The crystal is relaxed with density functional theory in a plane-wave PAW code, using PBEsol, a GGA functional, with spin. DFT starts from a learned potential's guess (PET-MAD or PET-OMat) where that lies near the starting structure, and from the starting structure too where the guess goes far. A few collinear magnetic orders are tried wherever a moment survives, and the relaxation keeps the starting symmetry unless such an order lowers it. All this is at 0 K, for perfectly ordered crystals, without zero-point energy, spin–orbit coupling, a Hubbard U or long-range dispersion forces."}, "structure": {"cell": {"a": 8.048, "b": 7.73, "c": 8.771}, "sites": [["Ca", "4c", 0.1144, 0.25, 0.0763], ["Si", "8d", 0.0524, 0.055, 0.692], ["B", "8d", 0.2424, 0.0793, 0.4192], ["O", "4c", 0.318, 0.25, 0.4298], ["O", "4c", 0.4846, 0.25, 0.838], ["O", "8d", 0.1024, 0.0798, 0.3126], ["O", "8d", 0.1255, 0.0428, 0.8656], ["O", "8d", 0.193, 0.0015, 0.5671]], "relaxed_in": "PBEsol", "starting_structure": "a measured one from the Crystallography Open Database", "before_relaxation": {"space_group": "Pnma", "cell": {"a": 8.037, "b": 7.722, "c": 8.757}, "sites": [["Ca", "4c", 0.1145, 0.25, 0.0765], ["Si", "8d", 0.0533, 0.0557, 0.6925], ["B", "8d", 0.2411, 0.0794, 0.4192], ["O", "4c", 0.3162, 0.25, 0.4282], ["O", "4c", 0.4863, 0.25, 0.836], ["O", "8d", 0.1004, 0.0782, 0.3135], ["O", "8d", 0.1263, 0.0423, 0.865], ["O", "8d", 0.1929, 0.0032, 0.568]]}}, "values": {"volume_Å3_per_atom": 10.49, "density_g_per_cm3": 2.99, "formation_energy_eV_per_atom": -2.846, "band_gap_eV": 5.71, "least_direct_gap_eV": 5.71, "magnetic_order": "none"}, "measured": ["Measured at 298 K: a = 8.037 Å, b = 7.722 Å and c = 8.757 Å (Sugiyama and Takéuchi, Zeitschrift für Kristallographie 173, 293, 1985; COD 9011472). The relaxed volume is 0.4% larger. In the measured cell, the relaxed fractional coordinates put every atom within 0.03 Å of its measured place."], "notes_on_the_results": {"notes": ["Relaxed CaSi₂B₂O₈: space group Pnma, 52 atoms in the primitive cell, 10.49 Å³ per atom, 2.99 g/cm³", "Neighbours: Ca has 7 O at 2.39 to 2.49 Å [2 more O at 3.02 Å]. Si has 4 O (2 at 1.62 and 2 at 1.63 Å) [SiO₄ tetrahedron, angles 105 to 111°]. B has 4 O (2 at 1.46, 1 at 1.48 and 1 at 1.50 Å). O1 has 2 B at 1.46 Å (130° apart) and 1 Ca at 2.39 Å. O2 has 2 Si at 1.62 Å (136° apart). O3, O4 and O5 have 1 B at 1.46 to 1.50 Å, 1 Si at 1.62 to 1.63 Å (B–O–Si 126 to 132°) and 1 Ca at 2.45 to 2.49 Å. The shortest Si–Si distance is 3.01 Å and Ca–Si 3.39 Å.", "Formation energy: −2.846 eV per atom, from fcc Ca (space group Fm-3m), Si (space group Fd-3m), α-rhombohedral B (space group R-3m) and O₂ molecules.", "Magnetism: no moments survive from a start with parallel spins.", "Band gap (PBEsol): 5.71 eV, direct, at Γ."]}, "run_times": {"this_calculation": ["The learned potential PET-MAD, first guess at the structure, which DFT may not use (52 atoms): 14 s on 4 vCPUs (Intel Xeon).", "PBEsol single point, 2 runs (52 atoms): 8 s (3×3×3 k-mesh, spin-polarised) and 17 s (96 k-points) on 16 vCPUs (AMD EPYC).", "PBEsol relaxation (52 atoms, 3×3×3 k-mesh, 5 steps): 8 s on 16 vCPUs (AMD EPYC).", "PBEsol single point with band energies (52 atoms, 3×3×3 k-mesh, bands at 42 k-points): 33 s on 16 vCPUs (AMD EPYC).", "PBEsol single point with band energies (52 atoms, 3×3×3 k-mesh, bands at 4 k-points): 18 s on 4 vCPUs (AMD EPYC).", "Together these used 20 vCPU-minutes."]}}